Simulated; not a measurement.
{"what": "the As 3d and In 3d XPS lines at a defect", "defect": "interstitial H", "place": "9.2 Å into the In₀.₅Ga₀.₅As from interface 1, the upper As-terminated (001) face of In₀.₅Ga₀.₅As under Al₂O₃", "stack": "Al₂O₃ on As-terminated In₀.₅Ga₀.₅As(001)", "model": "The clean cell has 247 atoms and is 11.8 × 11.7 Å in the plane. It repeats 20 Å of In₀.₅Ga₀.₅As and 12 Å of amorphous Al₂O₃, with no vacuum. The cell is a periodic stack of 20 Å of In₀.₅Ga₀.₅As(001), at its own r²SCAN lattice in the plane, and 12 Å of amorphous Al₂O₃, of about 3.2 g/cm³. The alloy is ordered, with In and Ga in alternate planes that are normal to the interface. The channel's two faces have 13 As–Al and 4 As–H bonds, and 4 As–As between their own atoms. The film has just enough oxygen to close every shell. The learned potentials NEP89 and PET-MAD melted the film and cooled it over about 110 ps, with restraints that kept the faces' chosen bonds, the layers and a small dipole, and kept it from crystallising. It was chosen from several such quenches for a clean gap and a weak field in the channel, in r²SCAN. r²SCAN made and undid 12 defects in it, to let it settle, and relaxed its atoms and its period. A real interface has many local structures, and this is only one model. Its faces' As was allowed to bond to the film's metal but not to O, which sets a large dipole. Seven As atoms there are threefold. In HSE06 the film's bands, and probably its defects' levels with them, lie 1.7 eV lower against the channel than on a cation-terminated (001) face, and the barrier for electrons is 1.1 eV in place of 2.8. Measured barriers are nearer the latter.", "method": "XPS binding energies by ΔSCF in VASP 6.6.1, with plane waves to 420 eV and PAW potentials, in the screened hybrid HSE06, the meta-GGA r²SCAN and the GGA PBEsol, each self-consistent. A binding energy is the total energy with one core electron taken from one atom, less the ground state's, with the atoms held. The valence electrons relax about the hole. The hole is spherical and has no spin, and the other core electrons are frozen, so there are no multiplets, spin–orbit splittings, satellites or widths. The structures were relaxed beforehand in our DFT code's HSE06. The runs have the one k-point (¼, ¼, ¼). The electron leaves the cell, and the hole's periodic images are removed by this study's own solution of Komsa and Pasquarello's model, with the layers' calculated optical permittivities. That leaves a lone hole at its nearest interface, with the thick layer on each side going on for ever, and with any layer of under 8.5 Å between them as it is. No layer has free carriers. The defect has the lowest form that a search found near its site, from starts that were built by rule or proposed by learned potentials. It's named as it was built, and its bonds show what it became. Only a few of the added and near atoms have a hole. Most near ones were picked for a bond to an added atom or for the largest change of their potential in our DFT code, so they aren't typical. Each charge has the spin that a search for lower electronic states found in our DFT code, and keeps it with the hole. Of the charges that stayed at the defect, those given are up to three that HSE06 has lowest as the Fermi level crosses the gap of In₀.₅Ga₀.₅As, with the one at its top, and the neutral one of a bare O vacancy. None under −4 was tried, and those over +4 only for some impurities and added protons. The defect's own images are removed by that model too, with static permittivities, and its cell is lined up with the clean stack at the far atoms. The PAW files are Al_GW, As_GW, Ga_d, H, In_d and O. VASP's warning from BRMIX comes once, as a charged cell's run starts from neutral atoms' densities, and is harmless there. Where mixing didn't settle, a run went on by direct minimisation, and any error from FEXCP is that first try's.", "known_errors": "Against measurements, this study's HSE06 values (r²SCAN's at metals) were off on average by 0.32 eV (28.4%) in 55 shifts of atoms at interfaces or defects (with the right sign in 50 of the 51 of 0.3 eV or more), 0.33 eV (12.1%) in 16 shifts between layers (with the right sign in 16 of the 16 of 0.3 eV or more) and 0.42 eV (42% of a typical shift of 1 eV) in 38 lines counted from another element's or from a metal's Fermi level. Our marks are 25% with nine right signs in ten for each of the first two groups, and 0.5 eV for the third. By those, the first misses. Without GeO₂'s values, whose miss led us to change Ge's PAW file, the first group was 0.29 eV (26.6%) off, and the first misses. 49 more measured values have no calculated one. A measured peak's assignment to a bonding is itself often inferred, and some were measured on another shell, as Ga's and Ge's 3d. Of the shifts in the first two groups, As's 2 were 0.53 eV (54%) off; In's 2 were 0.20 eV (41%) off, too small. As a test of the frozen core, HSE06's shifts between gas molecules were set against all-electron ΔSCF in PySCF: As 3d was, in one shift, 0.16 eV (4%) too large; In 3d was, in one shift, within 0.01 eV (1%). In r²SCAN, a cell of twice the area moved six shifts in three clean stacks by up to 0.04 eV (4% of a shift of 1 eV), and a 4 × 4 mesh of k-points by up to 0.01. A shift between two layers includes this model's interface dipole. Its error can only be judged from the band offsets, which have the functional's own error too. In our DFT code's HSE06 its barrier for holes from In₀.₅Ga₀.₅As into amorphous Al₂O₃, as a mean over its interfaces, is 1.17 eV (44%) over one laboratory's measurement. Over this study's defects the size checks average 0.02, 0.03 and 0.07 eV at charges 0, ±1 and ±2 (about 9, 3 and 6% of the initial-state changes), though far-reaching forms have none. At ±3 and ±4, where few have one, the correction for the defect's images averages 0.4 eV (25%). No higher charge has one, so those are the least sure. ", "conventions": "A shift is positive where the binding energy is higher, and counts from a layer's mean line in the clean stack: As 3d and In 3d from that of the In₀.₅Ga₀.₅As. A mean line is that of the layer's regular inner atoms, with their mean initial state and the mean screening of up to three of them. A shift's initial-state part is that of the core's Kohn–Sham level in the ground state, and its final-state part is the rest, which comes from how the hole is screened. Each binding energy is calculated as a difference from the same line in a gas. A shift uses no measured value. The valence edge of In₀.₅Ga₀.₅As is its bulk's, at the layer's middle in the clean stack, in each functional's own bands, and a crystal's includes spin–orbit coupling. Its distance from this cell's last filled level is our DFT code's, with r²SCAN's for PBEsol. A measurement from the Fermi level is higher by that level's height over the edge. An IAO charge is an atom's charge in our DFT code's intrinsic atomic orbitals, in HSE06, without the hole. Atoms keep their numbers in the clean stack. A depth counts from the plane that divides two layers, which an interface's own atoms can lie on either side of. Interface 1 is the upper As-terminated (001) face of In₀.₅Ga₀.₅As under Al₂O₃. Interface 2 is the lower As-terminated (001) face of In₀.₅Ga₀.₅As under Al₂O₃. Added atoms follow the last. A change is an atom's binding energy with the defect, less its own in the clean stack. Places in Å count from the defect's centre, with z across the layers. A size check is what a cell of twice the area, relaxed again, would add to a line's initial-state part, going by the potential at that atom in our DFT code's HSE06. The values don't include it.", "mean_lines_of_the_clean_stack": [{"line": "In 3d", "layer": "In₀.₅Ga₀.₅As", "inner_atoms": 16, "of_which_a_hole_counts_in_the_mean": 1, "shift_eV": "the zero", "In 3d binding energy from the valence edge of In₀.₅Ga₀.₅As, less that of gaseous InCl₃ from the vacuum, eV": {"HSE06": -9.48, "r²SCAN": -9.26, "PBEsol": -9.01}, "standard_deviation_of_their_initial_state_shifts_in_PBEsol_eV": 0.03, "slope_of_the_layer's_initial_state_shifts_along_z_in_PBEsol_eV_per_nm": 0.02, "part of the line that is screening by the other layers, in the continuum model, eV": 0.02}, {"line": "As 3d", "layer": "In₀.₅Ga₀.₅As", "inner_atoms": 40, "of_which_a_hole_counts_in_the_mean": 1, "shift_eV": "the zero", "As 3d binding energy from the valence edge of In₀.₅Ga₀.₅As, less that of gaseous AsH₃ from the vacuum, eV": {"HSE06": -8.48, "r²SCAN": -8.38, "PBEsol": -8.05}, "standard_deviation_of_their_initial_state_shifts_in_PBEsol_eV": 0.08, "slope_of_the_layer's_initial_state_shifts_along_z_in_PBEsol_eV_per_nm": 0.02, "part of the line that is screening by the other layers, in the continuum model, eV": 0.02}], "the_same_atoms_in_the_clean_stack": [{"atom": "As54", "place": "9.8 Å into the In₀.₅Ga₀.₅As from interface 1", "bonds_angstrom": {"Ga46": 2.472, "Ga62": 2.476, "In41": 2.617, "In57": 2.62}, "iao_charge": -0.17, "As 3d shift, eV": {"HSE06": -0.01, "r²SCAN": -0.01, "PBEsol": 0.0}, "parts_of_PBEsol's_shift_eV": {"initial_state": -0.02, "final_state": 0.02}}, {"atom": "In57", "place": "8.3 Å into the In₀.₅Ga₀.₅As from interface 1", "bonds_angstrom": {"As72": 2.609, "As65": 2.62, "As54": 2.62, "As51": 2.621}, "iao_charge": 0.24, "In 3d shift, eV": {"HSE06": -0.02, "r²SCAN": -0.02, "PBEsol": -0.01}, "parts_of_PBEsol's_shift_eV": {"initial_state": -0.01, "final_state": 0.0}}, {"atom": "As72", "place": "6.8 Å into the In₀.₅Ga₀.₅As from interface 1", "bonds_angstrom": {"Ga78": 2.5, "Ga64": 2.501, "In57": 2.609, "In75": 2.631}, "iao_charge": -0.17, "As 3d shift, eV": {"HSE06": -0.01, "r²SCAN": 0.0, "PBEsol": 0.01}, "parts_of_PBEsol's_shift_eV": {"initial_state": 0.01, "final_state": 0.0}}], "with_the_defect": [{"charge": "+1", "net_spin_moment_mu_B": 0, "Fermi levels at which our DFT code's HSE06 has it lowest of the charges that stayed at the defect, in eV over the valence edge of In₀.₅Ga₀.₅As where that layer comes nearest, in a gap of 0.52 eV": [0.0, 0.52], "place": "9.0 Å into the In₀.₅Ga₀.₅As from interface 1", "new_bonds_angstrom": {"As54–H248": 1.53, "In57–H248": 2.11}, "broken_bonds_angstrom": {"As54–In57": 3.5}, "atoms_with_a_hole": [{"atom": "As54", "which": "bonded to the added H", "place": "9.7 Å into the In₀.₅Ga₀.₅As from interface 2", "bonds_angstrom": {"H248": 1.528, "Ga46": 2.493, "Ga62": 2.496, "In41": 2.663}, "iao_charge": 0.02, "As 3d shift, eV": {"HSE06": 0.89, "r²SCAN": 0.88, "PBEsol": 0.72}, "parts_of_PBEsol's_shift_eV": {"initial_state": 0.59, "final_state": 0.13}, "change_eV": {"HSE06": 0.9, "r²SCAN": 0.89, "PBEsol": 0.72}, "parts_of_PBEsol's_change_eV": {"initial_state": 0.61, "final_state": 0.11}, "size_check_eV": 0.0}, {"atom": "In57", "which": "bonded to the added H", "place": "8.0 Å into the In₀.₅Ga₀.₅As from interface 1", "bonds_angstrom": {"H248": 2.111, "As65": 2.561, "As51": 2.566, "As72": 2.585}, "iao_charge": 0.35, "In 3d shift, eV": {"HSE06": 0.75, "r²SCAN": 0.72, "PBEsol": 0.62}, "parts_of_PBEsol's_shift_eV": {"initial_state": 0.62, "final_state": 0.0}, "change_eV": {"HSE06": 0.77, "r²SCAN": 0.74, "PBEsol": 0.63}, "parts_of_PBEsol's_change_eV": {"initial_state": 0.63, "final_state": 0.0}, "size_check_eV": 0.01}, {"atom": "As72", "which": "3.0 Å from the defect's centre", "place": "6.8 Å into the In₀.₅Ga₀.₅As from interface 1", "bonds_angstrom": {"Ga64": 2.52, "Ga78": 2.522, "In57": 2.585, "In75": 2.657}, "iao_charge": -0.16, "As 3d shift, eV": {"HSE06": 0.34, "r²SCAN": 0.34, "PBEsol": 0.3}, "parts_of_PBEsol's_shift_eV": {"initial_state": 0.34, "final_state": -0.04}, "change_eV": {"HSE06": 0.35, "r²SCAN": 0.34, "PBEsol": 0.29}, "parts_of_PBEsol's_change_eV": {"initial_state": 0.33, "final_state": -0.04}, "size_check_eV": 0.0}], "near_atoms_angstrom": {"H248": [0.0, 0.0, 0.0], "As54": [-0.52, 1.07, -0.96], "In57": [1.65, -0.83, 1.02], "As72": [-0.31, -2.01, 2.22], "Ga46": [-1.82, -0.52, -2.36], "Ga62": [-1.74, 2.49, 0.7], "In41": [1.39, 2.37, -2.29], "As51": [2.94, -2.08, -0.81], "As55": [-3.05, -1.97, -0.78], "As65": [2.93, 1.05, 2.21], "As69": [-3.01, 0.99, 2.17], "Ga64": [-1.67, -3.46, 0.67], "Ga78": [-1.6, -0.4, 3.66], "As40": [-0.34, -1.97, -3.68], "In43": [1.26, -3.51, -2.26], "As70": [-0.3, 3.81, 2.19], "In73": [1.28, 2.41, 3.78]}, "PBEsol's initial-state changes of the near atoms' lines, with no hole, eV": {"As54 3d": 0.61, "In57 3d": 0.63, "As72 3d": 0.33, "Ga46 2p": 0.23, "Ga62 2p": 0.23, "In41 3d": 0.29, "As51 3d": 0.28, "As55 3d": 0.19, "As65 3d": 0.29, "As69 3d": 0.19, "Ga64 2p": 0.21, "Ga78 2p": 0.21, "As40 3d": 0.18, "In43 3d": 0.2, "As70 3d": 0.18, "In73 3d": 0.21}}], "agreement_of_the_functionals_on_the_changes": {"margin": 0.1, "all methods": {"on_each_atom's_sign": {"agree": 3, "disagree": 0}, "on_each_pair's_order": {"agree": 2, "disagree": 0, "too_close_to_tell": 1}}, "r²SCAN against HSE06": {"on_each_atom's_sign": {"agree": 3, "disagree": 0}, "on_each_pair's_order": {"agree": 3, "disagree": 0}, "mean_difference": -0.0167, "mean_absolute_difference_as_percent_of_the_mean_size": 2.5, "mean_absolute_difference_in_changes_between_atoms_as_percent_of_their_mean_size": 3.6}, "PBEsol against HSE06": {"on_each_atom's_sign": {"agree": 3, "disagree": 0}, "on_each_pair's_order": {"agree": 2, "disagree": 0, "too_close_to_tell": 1}, "mean_difference": -0.127, "mean_absolute_difference_as_percent_of_the_mean_size": 18.8, "mean_absolute_difference_in_changes_between_atoms_as_percent_of_their_mean_size": 21.8}}, "median minutes for one hole on 32 CPUs, with each functional starting from the last one's orbitals": {"PBEsol": 5.3, "r²SCAN": 6.5, "HSE06": 34.6}, "run_times": ["single points of the ground state in VASP, in PBEsol, then r²SCAN, then HSE06, 2 runs (247 to 248 atoms): 4,274 to 4,898 s each on 32 vCPUs (AMD EPYC).", "single points with a core hole in VASP, in PBEsol, then r²SCAN, then HSE06, 8 runs (247 to 248 atoms): 2,256 to 4,973 s each on 32 vCPUs (AMD EPYC, Intel Xeon)."]}